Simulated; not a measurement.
{"formula": "Li2In2SiSe6", "space_group": "Cc", "property": "point defect", "of": {"defect": "P on Si's site"}, "method": {"name": "HSE06 supercell at one k-point, with the atoms held where r²SCAN+rVV10 left them after a search in PBEsol, and corrected for its size", "program": "VASP 6.6.1, with our DFT code for the band gap and the permittivities, and pydefect 0.10.1 for the correction"}, "notes": ["Charges from +1 to −3 were calculated, in a supercell of 66 atoms whose images lie 12.6 Å apart. There, at one mean-value k-point, away from Γ, VASP relaxed 20 defect structures with PBEsol, and then, with r²SCAN+rVV10, the best at each charge that the defect held. A relaxation stops, often at its first step in the second functional, once it is predicted to gain under 4 meV more in the first or 8 meV in the second, and that gain is counted. One that runs out of steps may have up to 50 meV left. The size correction (after Kumagai and Oba) uses a static permittivity of 8.8 to 10.7 by axis.", "Only the nearest neighbours are listed, so longer bonds may be left out.", "The remaining notes are on the crystal's structure and ground state.", "The gap in r²SCAN+rVV10 is typically 20 to 30% too narrow, by our tests."], "caution": "Some of these results are doubtful; see the notes after them.", "structure": {"cell": {"a": 12.67, "b": 7.368, "c": 12.614, "beta": 109.92}, "sites": [["Li", "4a", 0, 0.1016, 0], ["Li", "4a", 0.2102, 0.3007, 0.6654], ["In", "4a", 0.0222, 0.4035, 0.3127], ["In", "4a", 0.3441, 0.0674, 0.0095], ["Si", "4a", 0.2749, 0.2328, 0.2516], ["Se", "4a", 0.0178, 0.2544, 0.4978], ["Se", "4a", 0.1979, 0.2638, 0.0627], ["Se", "4a", 0.2044, 0.0191, 0.8029], ["Se", "4a", 0.2305, 0.4795, 0.335], ["Se", "4a", 0.3959, 0.2364, 0.6222], ["Se", "4a", 0.4635, 0.2485, 0.3021]], "relaxed_in": "r²SCAN+rVV10", "starting_structure": "a measured one from the Crystallography Open Database"}, "values": {"host_band_gap_eV": 2.46, "stable_charges": null, "transition_levels": [{"charges": "+1/-1", "above_valence_band_eV": null, "below_conduction_band_eV": null}]}, "ground_state": {"method": "r²SCAN+rVV10", "program": "our DFT code", "energy_above_hull_meV_per_atom": 0, "magnetic_order": "none"}, "notes_on_the_results": {"notes": ["VASP then ran HSE06 on four of the defect's structures and on the perfect cell, with the atoms held. Those are the states that were stable in r²SCAN or might become so, and the hybrid hasn't tested any other charge. The valence-band top is the perfect cell's highest level, moved by r²SCAN's step from its k-point to the true top, and the gap of 2.5 eV is HSE06's by our DFT code.", "As the Fermi level rises through the gap, the defect's charge seems to go from +1 to −1. (+1/−1) isn't settled: at a charge of 0, the search for a trapped electron found only one that has at most a quarter of its orbital on any one atom, and whose depth this method can't give. Such a carrier can still be a small polaron that one atom shares with its neighbours. By r²SCAN or r²SCAN+rVV10, with the self-interaction taken out, most that we examined had over two thirds of their orbital on seven atoms. Whatever that state's energy, the charges +1 and −1 cross 2.29 eV above the valence-band top and 0.16 eV below the conduction-band bottom, so the donor level is at least that deep. The charge of −1 may not be stable at all, since the state at a charge of 0 may lie lower.", "Counting from the valence-band top, the study from r²SCAN+rVV10's energies, in the same gap, has (+1/−1) unsettled at 2.18 eV.", "At a charge of +1, it has 4 Se at 2.21 Å, where Si had 4 Se at 2.26 Å. At a charge of −1, it has 3 Se at 2.23 to 2.29 Å, where Si had 4 Se at 2.26 Å (of which 1 Se is now 3.94 Å away), and lies 1.4 Å off the site, and one Se atom has moved 0.8 Å off its site.", "HSE06 often makes so wide a gap too narrow, by a few tenths of an eV or, in the widest, by over 2 eV, so levels may lie further from one edge or both than is given, and one just inside the true gap may be missed."], "on_the_method": {"known_error": "Twenty donors' levels were 0.13 eV from measured ones on average, but the eight deeper than 0.1 eV were 0.3 off and the worst 1.2."}}, "run_times": {"this_property": ["Our DFT code, r²SCAN single point (22 atoms, 24 k-points): 23 s on 4 vCPUs (AMD EPYC).", "Our DFT code, r²SCAN single point (22 atoms, 75 k-points): 15 s on 16 vCPUs (AMD EPYC).", "Our DFT code, r²SCAN single point with band energies (22 atoms, 24 k-points, bands at 54 k-points): 36 s on 16 vCPUs (Intel Xeon).", "Our DFT code, r²SCAN single point with band energies (22 atoms, 24 k-points, bands at 5 k-points): 22 s on 4 vCPUs (AMD EPYC).", "Our DFT code, HSE06 single point (22 atoms, 24 k-points): 2.8 min on 32 vCPUs (Intel Xeon).", "Our DFT code, r²SCAN single point with band energies (22 atoms, 32 k-points, bands at 4 k-points): 57 s on 4 vCPUs (Intel Xeon).", "Our DFT code, r²SCAN DFPT Γ-point phonons, permittivity and Born charges with their ground state (22 atoms, 30 k-points, further k-points of its own for the field's response): 7.0 min on 16 vCPUs (Intel Xeon).", "pydefect, finite-size charge corrections, 33 runs: 2 to 3 s each on 4 vCPUs (Intel Xeon), summing to 67 s.", "Its runs, timed or not, include those on the perfect crystal, and the semilocal search for the defect's structures."]}}